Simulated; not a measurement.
{"series": "Ions by the loss of NtBu from Ta(NtBu)Brₙ, in the gas", "what_changes": "the number of Br ligands, n", "about": "These values are gathered from the members' own records, and the series may have further members that aren't given here. A pair of members is compared in the methods that have both. The methods disagree on it if two put it in opposite orders, each by more than any stated margin, and it's otherwise too close to tell if one is within that margin. Signs are counted likewise. A percentage is null where the mean size is within the margin. Agreement between methods doesn't show that they're right.", "quantities": [{"quantity": "the threshold at 0 K of dissociative attachment, with the electron on what is lost, in eV", "methods_and_checks": ["A threshold is the least energy that an electron has to bring for the parts at rest, with no barrier or resonance calculated, and a negative one means that the step gives out energy. Single points in PySCF, in a triple-zeta basis with diffuse functions (quadruple zeta for CCSD(T)), on ωB97X-D3(BJ) structures, with a shared spin–orbit shift and, unless the value is vertical, zero-point energy. A member may never have been made. Each ion has the lowest form that any start reached. Other isomers weren't searched for, and may lie lower. Thresholds of attachment aren't checked against measurements."], "members": [{"member": "e⁻ + Ta(NtBu) → Ta + NtBu⁻", "note": "ωB97M-V is 0.36 eV from CCSD(T) for this value, so the main value is unsure. One determinant may give only part of the spin–orbit lowering of the free Ta, so thresholds that produce it may be too high.", "ωB97M-V": 5.23, "PBE0-D3(BJ)": 5.48, "r²SCAN-D4": 5.43, "B2GP-PLYP-D3(BJ)": 5.8, "CCSD(T)": 5.59}, {"member": "e⁻ + Ta(NtBu)Br → TaBr + NtBu⁻", "note": "The methods disagree on the spin of TaBr: the quintet is lower in PBE0-D3(BJ) and r²SCAN-D4, by up to 0.28 eV. The relaxed TaBr is taken as the triplet in every method. The methods disagree on the spin of TaBr: the singlet is lower in r²SCAN-D4, by up to 0.02 eV. The relaxed TaBr is taken as the triplet in every method. Its own record has more doubts.", "ωB97M-V": 5.54, "PBE0-D3(BJ)": 5.83, "r²SCAN-D4": 5.87, "B2GP-PLYP-D3(BJ)": 6.13, "CCSD(T)": 5.8}, {"member": "e⁻ + Ta(NtBu)Br2 → TaBr2 + NtBu⁻", "note": "The doublet of TaBr2 lies too close to its quartet to be sure of its spin.", "ωB97M-V": 5.89, "PBE0-D3(BJ)": 5.86, "r²SCAN-D4": 5.83, "B2GP-PLYP-D3(BJ)": 6.32}, {"member": "e⁻ + Ta(NtBu)Br3 → TaBr3 + NtBu⁻", "note": "The singlet of TaBr3 lies too close to its triplet to be sure of its spin.", "ωB97M-V": 5.98, "PBE0-D3(BJ)": 6.05, "r²SCAN-D4": 5.98, "B2GP-PLYP-D3(BJ)": 6.6}], "agreement": {"margin": 0.05, "all methods": {"on_each_member's_sign": {"agree": 4, "disagree": 0}, "on_each_pair's_order": {"agree": 5, "disagree": 0, "too_close_to_tell": 1}}, "PBE0-D3(BJ) against ωB97M-V": {"on_each_member's_sign": {"agree": 4, "disagree": 0}, "on_each_pair's_order": {"agree": 5, "disagree": 0, "too_close_to_tell": 1}, "mean_difference": 0.145, "mean_absolute_difference_as_percent_of_the_mean_size": 2.8, "mean_absolute_difference_in_changes_between_members_as_percent_of_their_mean_size": 43.8}, "r²SCAN-D4 against ωB97M-V": {"on_each_member's_sign": {"agree": 4, "disagree": 0}, "on_each_pair's_order": {"agree": 5, "disagree": 0, "too_close_to_tell": 1}, "mean_difference": 0.117, "mean_absolute_difference_as_percent_of_the_mean_size": 2.6, "mean_absolute_difference_in_changes_between_members_as_percent_of_their_mean_size": 52.7}, "B2GP-PLYP-D3(BJ) against ωB97M-V": {"on_each_member's_sign": {"agree": 4, "disagree": 0}, "on_each_pair's_order": {"agree": 6, "disagree": 0}, "mean_difference": 0.552, "mean_absolute_difference_as_percent_of_the_mean_size": 9.8, "mean_absolute_difference_in_changes_between_members_as_percent_of_their_mean_size": 22.7}, "CCSD(T) against ωB97M-V": {"on_each_member's_sign": {"agree": 2, "disagree": 0}, "on_each_pair's_order": {"agree": 1, "disagree": 0}, "mean_difference": 0.31, "mean_absolute_difference_as_percent_of_the_mean_size": 5.8, "mean_absolute_difference_in_changes_between_members_as_percent_of_their_mean_size": 32.3}}}, {"quantity": "the threshold at 0 K of dissociative ionisation, in eV", "methods_and_checks": ["A threshold is the least energy that an electron has to bring for the parts at rest, with no barrier or resonance calculated, and a negative one means that the step gives out energy. Single points in PySCF, in a triple-zeta basis with diffuse functions (quadruple zeta for CCSD(T)), on ωB97X-D3(BJ) structures, with a shared spin–orbit shift and, unless the value is vertical, zero-point energy. A member may never have been made. Each ion has the lowest form that any start reached. Other isomers weren't searched for, and may lie lower. The check that follows covers only the members that are marked as within it. On 16 measured thresholds of dissociative ionisation (of halomethanes, three hydrides and three carbonyls), ωB97M-V is off by a mean of 0.25 eV (2.1%), which passes the limit of 3% that was set beforehand, as do its trends."], "members": [{"member": "e⁻ + Ta(NtBu) → Ta⁺ + NtBu + 2 e⁻", "note": "CCSD(T) is unsure, since its triples move it by 0.77 eV for this value. One determinant may give only part of the spin–orbit lowering of the free Ta⁺, so thresholds that produce it may be too high.", "ωB97M-V": 13.22, "PBE0-D3(BJ)": 13.08, "r²SCAN-D4": 12.97, "B2GP-PLYP-D3(BJ)": 13.65, "CCSD(T)": 13.55}, {"member": "e⁻ + Ta(NtBu)Br → TaBr⁺ + NtBu + 2 e⁻", "note": "The triplet of Ta(NtBu)Br lies too close to its singlet to be sure of its spin. In ωB97M-V, Ta(NtBu)Br is a mixture of spins (⟨S²⟩ is 0.59, against 0.00 for a pure singlet), and no energy is corrected for that.", "ωB97M-V": 13.34, "PBE0-D3(BJ)": 13.19, "r²SCAN-D4": 13.2, "B2GP-PLYP-D3(BJ)": 13.66, "CCSD(T)": 13.57}, {"member": "e⁻ + Ta(NtBu)Br2 → TaBr2⁺ + NtBu + 2 e⁻", "ωB97M-V": 13.75, "PBE0-D3(BJ)": 13.65, "r²SCAN-D4": 13.64, "B2GP-PLYP-D3(BJ)": 14.06}], "agreement": {"margin": 0.05, "all methods": {"on_each_member's_sign": {"agree": 3, "disagree": 0}, "on_each_pair's_order": {"agree": 2, "disagree": 0, "too_close_to_tell": 1}}, "PBE0-D3(BJ) against ωB97M-V": {"on_each_member's_sign": {"agree": 3, "disagree": 0}, "on_each_pair's_order": {"agree": 3, "disagree": 0}, "mean_difference": -0.13, "mean_absolute_difference_as_percent_of_the_mean_size": 1.0, "mean_absolute_difference_in_changes_between_members_as_percent_of_their_mean_size": 9.4}, "r²SCAN-D4 against ωB97M-V": {"on_each_member's_sign": {"agree": 3, "disagree": 0}, "on_each_pair's_order": {"agree": 3, "disagree": 0}, "mean_difference": -0.167, "mean_absolute_difference_as_percent_of_the_mean_size": 1.2, "mean_absolute_difference_in_changes_between_members_as_percent_of_their_mean_size": 26.4}, "B2GP-PLYP-D3(BJ) against ωB97M-V": {"on_each_member's_sign": {"agree": 3, "disagree": 0}, "on_each_pair's_order": {"agree": 2, "disagree": 0, "too_close_to_tell": 1}, "mean_difference": 0.353, "mean_absolute_difference_as_percent_of_the_mean_size": 2.6, "mean_absolute_difference_in_changes_between_members_as_percent_of_their_mean_size": 22.6}, "CCSD(T) against ωB97M-V": {"on_each_member's_sign": {"agree": 2, "disagree": 0}, "on_each_pair's_order": {"agree": 0, "disagree": 0, "too_close_to_tell": 1}, "mean_difference": 0.28, "mean_absolute_difference_as_percent_of_the_mean_size": 2.1, "mean_absolute_difference_in_changes_between_members_as_percent_of_their_mean_size": 83.3}}}, {"quantity": "the threshold at 0 K of dissociative attachment, with the electron on what remains, in eV", "methods_and_checks": ["A threshold is the least energy that an electron has to bring for the parts at rest, with no barrier or resonance calculated, and a negative one means that the step gives out energy. Single points in PySCF, in a triple-zeta basis with diffuse functions (quadruple zeta for CCSD(T)), on ωB97X-D3(BJ) structures, with a shared spin–orbit shift and, unless the value is vertical, zero-point energy. A member may never have been made. Each ion has the lowest form that any start reached. Other isomers weren't searched for, and may lie lower. Thresholds of attachment aren't checked against measurements."], "members": [{"member": "e⁻ + Ta(NtBu) → Ta⁻ + NtBu", "note": "One determinant may give only part of the spin–orbit lowering of the free Ta⁻, so thresholds that produce it may be too high.", "ωB97M-V": 5.73, "PBE0-D3(BJ)": 5.54, "r²SCAN-D4": 5.49, "B2GP-PLYP-D3(BJ)": 6.25, "CCSD(T)": 5.94}, {"member": "e⁻ + Ta(NtBu)Br → TaBr⁻ + NtBu", "note": "The triplet of Ta(NtBu)Br lies too close to its singlet to be sure of its spin. In ωB97M-V, Ta(NtBu)Br is a mixture of spins (⟨S²⟩ is 0.59, against 0.00 for a pure singlet), and no energy is corrected for that.", "ωB97M-V": 4.54, "PBE0-D3(BJ)": 4.67, "r²SCAN-D4": 4.77, "B2GP-PLYP-D3(BJ)": 5.06, "CCSD(T)": 4.81}, {"member": "e⁻ + Ta(NtBu)Br2 → TaBr2⁻ + NtBu", "note": "The methods disagree on the spin of TaBr2⁻: the singlet is lower in r²SCAN-D4, by up to 0.07 eV. The relaxed TaBr2⁻ is taken as the triplet in every method.", "ωB97M-V": 4.28, "PBE0-D3(BJ)": 4.55, "r²SCAN-D4": 4.73, "B2GP-PLYP-D3(BJ)": 4.84}], "agreement": {"margin": 0.05, "all methods": {"on_each_member's_sign": {"agree": 3, "disagree": 0}, "on_each_pair's_order": {"agree": 2, "disagree": 0, "too_close_to_tell": 1}}, "PBE0-D3(BJ) against ωB97M-V": {"on_each_member's_sign": {"agree": 3, "disagree": 0}, "on_each_pair's_order": {"agree": 3, "disagree": 0}, "mean_difference": 0.07, "mean_absolute_difference_as_percent_of_the_mean_size": 4.1, "mean_absolute_difference_in_changes_between_members_as_percent_of_their_mean_size": 31.7}, "r²SCAN-D4 against ωB97M-V": {"on_each_member's_sign": {"agree": 3, "disagree": 0}, "on_each_pair's_order": {"agree": 2, "disagree": 0, "too_close_to_tell": 1}, "mean_difference": 0.147, "mean_absolute_difference_as_percent_of_the_mean_size": 6.3, "mean_absolute_difference_in_changes_between_members_as_percent_of_their_mean_size": 47.6}, "B2GP-PLYP-D3(BJ) against ωB97M-V": {"on_each_member's_sign": {"agree": 3, "disagree": 0}, "on_each_pair's_order": {"agree": 3, "disagree": 0}, "mean_difference": 0.533, "mean_absolute_difference_as_percent_of_the_mean_size": 11.0, "mean_absolute_difference_in_changes_between_members_as_percent_of_their_mean_size": 2.8}, "CCSD(T) against ωB97M-V": {"on_each_member's_sign": {"agree": 2, "disagree": 0}, "on_each_pair's_order": {"agree": 1, "disagree": 0}, "mean_difference": 0.24, "mean_absolute_difference_as_percent_of_the_mean_size": 4.7, "mean_absolute_difference_in_changes_between_members_as_percent_of_their_mean_size": 5.0}}}]}